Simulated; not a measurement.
{"formula": "CaIrPdGa2", "space_group": "P4/nmm", "property": "Mössbauer parameters", "of": {"nucleus": "193Ir"}, "method": {"name": "r²SCAN", "program": "dft", "known_error": "These runs use's own PAW data, which differ from the ground state's."}, "notes": ["Spin–orbit coupling is left out, which can move the gradients at and beside Ir. In our tests it moved some heavy elements' by next to nothing, and Bi's in Bi₂Se₃ by over half."], "structure": {"origin_choice": 2, "cell": {"a": 4.185, "c": 10.488}, "sites": [["Ca", "2c", 0.25, 0.25, 0.259], ["Ir", "2c", 0.25, 0.25, 0.6342], ["Pd", "2a", 0.75, 0.25, 0], ["Ga", "2b", 0.75, 0.25, 0.5], ["Ga", "2c", 0.25, 0.25, 0.8666]], "relaxed_in": "r²SCAN", "starting_structure": "a calculated one from the Open Quantum Materials Database"}, "values": {"sites": {"Ir": {"isomer_shift_mm_per_s": 1.16, "quadrupole_splitting_mm_per_s": -1.81, "Vzz_1e21_V_per_m2": -11.7, "asymmetry": 0, "Vzz_axis": "along c (towards a neighbouring Ga)"}}}, "ground_state": {"method": "r²SCAN", "program": "dft", "energy_above_hull_meV_per_atom": 1, "magnetic_order": "none"}, "notes_on_the_results": {"notes": ["The parameters are for atoms at rest. Velocities are for the γ ray of 73 keV. The splitting has the sign of eQVzz, for the ground level's tabulated quadrupole moment Q of +751 mb (Stone, IAEA, INDC(NDS)-0833, 2021).", "By Löwdin's projections in the DFT code, Ir's d orbitals hold 8.23 electrons, and dxy + dx²−y² − (dxz + dyz)/2 − dz² is +0.10, with z along the axis of Vzz. These counts move charge from anions to cations, so they compare only between sites with like neighbours, and to about 0.03 electron. A positive imbalance makes Vzz more positive, but uneven p orbitals, which aren't counted, often outweigh it.", "The isomer shift is against Ir metal, from the density at the nucleus by a straight line that is fitted to the measured shifts of 7 sites. So few sites make the known error itself unsure, and five of them are complex ions, which we calculated in salts of our own choice."]}, "run_times": {"this_property": ["r²SCAN single point with electric field gradients (10 atoms, 2,250 k-points): 88 s on 4 vCPUs (Intel Xeon).", "r²SCAN single point with electric field gradients on a coarser k-mesh as a check (10 atoms, 968 k-points): 33 s on 4 vCPUs (Intel Xeon).", "r²SCAN single point (10 atoms, 486 k-points): 26 s on 4 vCPUs (AMD EPYC).", "Together these used 9.8 vCPU-minutes."]}}